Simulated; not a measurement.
{"formula": "La15In4Al", "space_group": "P4/mmm", "property": "Bader charges", "method": {"name": "r²SCAN, with Bader's analysis of the density", "program": "our DFT code", "known_error": "In our tests on over 100 crystals, our DFT code's and VASP's mean charges of an element differed by 0.01 e in the median, and by about 0.3 e at most, in perchlorates, where our DFT code's match a calculation with all the electrons."}, "notes": ["Sites are numbered by element in the order of the structure's list, and are given only where an element's atoms differ by 0.05 e or more.", "A Bader charge is not an oxidation state: in a salt it's usually smaller, and in an alloy it also counts how the atoms share the space.", "Our own script averages the atoms' charges, and gives any maximum of the density on a bond between two like atoms of a non-metal or metalloid to those atoms.", "Electrons between the atoms, as in an electride, count as an atom's unless the density has a maximum there."], "caution": "The crystal's structure or ground state is in some doubt; see the notes after the results.", "structure": {"cell": {"a": 5.059, "c": 25.304}, "sites": [["La", "1a", 0, 0, 0], ["La", "2e", 0, 0.5, 0.5], ["La", "2g", 0, 0, 0.1973], ["La", "2g", 0, 0, 0.3994], ["La", "4i", 0, 0.5, 0.0967], ["La", "4i", 0, 0.5, 0.2987], ["In", "2h", 0.5, 0.5, 0.1983], ["In", "2h", 0.5, 0.5, 0.3993], ["Al", "1c", 0.5, 0.5, 0]], "relaxed_in": "r²SCAN", "starting_structure": "a calculated one from the Alexandria database"}, "values": {"mean_charges_e": {"La": 0.57, "In": -1.72, "Al": -1.63}, "charges_of_unlike_sites_e": {"La1": 0.48, "La2": 0.57, "La3": 0.6, "La4": 0.58, "La5": 0.56, "La6": 0.57}, "mean_basin_volumes_Å3": {"La": 29.8, "In": 40.7, "Al": 37.1}}, "ground_state": {"method": "r²SCAN", "program": "our DFT code", "energy_above_hull_meV_per_atom": 13, "magnetic_order": "ferromagnetic", "kind_of_order_is_decided_in_this_method": false}, "notes_on_the_results": {"notes": ["The remaining notes are on the crystal's structure and ground state.", "The magnetic order is undecided, since the lowest states are too close to rank with confidence. DFT often gives a metal weak moments that the real one lacks, so this one's may not be real."]}, "run_times": {"this_property": ["Our DFT code, r²SCAN single point with Bader charges (20 atoms, 507 k-points, spin-polarised): 2.7 min on 16 vCPUs (AMD EPYC)."]}}